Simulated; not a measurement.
{"title": "Oxidant's insertion, on α-cristobalite SiO₂(101) with 4.9 single silanols per nm²: first SiMe₂Cl₂ binds at O–H and loses Cl as HCl; and in this step O₃ enters the grafted atom's bond to Me", "sort": "oxidant's insertion", "process": "Steps of this sort occur in a co-reactant's half-cycle of atomic layer deposition. These molecules and this surface are one of many combinations that were calculated for comparison, and need not be a working process.", "equation": "O–SiMe₂Cl* + O₃ → O–SiMeCl(OOOMe)*", "notation": "A star marks what is bound to the surface. The atoms before a grafted atom count the surface's hydrogens that its ligands have taken, and it may be bonded to more. Me is methyl.", "surface": "α-cristobalite SiO₂(101) with 4.9 single silanols per nm², carrying the product of O–H* + SiMe₂Cl₂ → O–SiMe₂Cl* + HCl. Its Si atom is bonded to one O of the face's own", "molecules": ["SiMe₂Cl₂, dichlorodimethylsilane", "O₃, ozone"], "series": [{"series": "on α-cristobalite SiO₂(101) with 4.9 single silanols per nm²: first SiCl₂L₂ binds at O–H and loses Cl as HCl; and in this step O₃ enters the grafted atom's bond to L", "what_changes": "the ligand L", "here": "Me"}, {"series": "on α-cristobalite SiO₂(101) with 4.9 single silanols per nm²: first a precursor of Si binds at O–H and loses Cl as HCl; and in this step O₃ enters the grafted atom's bond to Me", "what_changes": "the rest of the precursor", "here": "SiMe₂Cl₂"}], "method": {"slab": "The slab was cut from the bulk crystal, with two sheets of tetrahedra. Its lowest layers are held at the bulk's places, and their cut bonds are capped with H. Its top was annealed with the learned potential PET-MAD-S 1.6, and r²SCAN+rVV10 then chose among several forms. The cell has r²SCAN+rVV10's own lattice constants. For this record DFT relaxed all but the 40 held atoms of the slab's 121 (Si₃₃C₂H₂₁O₆₄Cl), in a periodic cell of 12.86 by 12.86 Å at 99° (1.63 nm²) that is 25 Å high.", "dft": "Plane-wave PAW DFT in our DFT code, with a cutoff of 540 eV (around which the plane waves fade out), the Γ point alone, Gaussian smearing of 0.01 eV and a dipole correction. Each gas is one molecule in a box, at the same cutoff. Structures were converged on r²SCAN+rVV10's own forces, to 0.03 eV/Å unless a doubt says otherwise, by our optimiser, in which a learned potential only chooses the next point. Each energy is then a single point with a search for lower electronic states, magnetic ones included. The values in HSE06-D3(BJ), rev-vdW-DF2, RPBE and ωB97M-V are such single points on r²SCAN+rVV10's structures, and not those methods' own minima or saddles. RPBE has no dispersion term, so can put a state that dispersion binds, as it does a large adsorbed molecule, far too high.", "search": "Paths were searched with the potential PET-MAD (PET-MAD-S 1.6, learned from r²SCAN without spin), with D3(BJ) added. From 2 choices of reacting atoms it relaxed 160 poses with the bonds half made, tried to climb from 6 of them to saddles, and drove the bonds from 52 other starts, and found 0 paths. A second learned potential made 121 further searches for saddles and relaxed 200 poses of the adsorbed gas. The path that is given began as the second potential's proposal. 3 of the lowest paths were then tried in DFT. The record gives one that runs downhill from the gas if there is one, and otherwise the lowest, preferring those without side reactions. Each saddle has a negative curvature in DFT, and was followed down on both sides. A lower path, or another reaction altogether, may exist. Any barrier between the gas and the path's start wasn't searched for in DFT.", "clusters": "A value “on a cluster” is the slab's in ωB97M-V, plus the named method's less ωB97M-V's on C2H7ClO4Si, which is cut from each structure around the reacting atoms, with H on its 1 cut bonds. A gas is its own cluster. Those runs are our DFT code's, all-electron and scalar-relativistic, with the functionals in x2c-TZVPPall with added diffuse functions, and with no counterpoise correction. CCSD(T) is on restricted Hartree–Fock orbitals, with a frozen core and frozen natural orbitals, in x2c-TZVPPall, and MP2 adds the step to x2c-QZVPPall with diffuse functions, without extrapolating. Whatever the cluster leaves out, such as most of a molecule's binding by dispersion, stays the hybrid's.", "zero_point_terms": "They are harmonic, from the vibrations of 14 atoms at and around the reacting bonds, with all the others held. Each is for r²SCAN+rVV10's own states, and needn't suit a method whose value is between others."}, "known_errors": ["This sort of step hasn't been checked against measurements. Where 17 of our saddles' energies from the gas were set against experiments, mostly for small molecules on silicon and metals, r²SCAN+rVV10 was off by 0.38 eV on average (70% of their mean size), and too low in 16. On the same structures the error was 0.30 eV (55%) in rev-vdW-DF2, 0.28 eV (51%) in RPBE.", "In 97 random steps of this kind, searched with one potential, a second search with twice the tries found a path more than 0.1 eV lower, or one with no barrier, in 16, where barriers averaged 0.9 eV. Three slower ones hadn't ended, and neither search can find a mechanism that wasn't among its routes.", "On our structures, mostly of non-metals, VASP's single points repeated 133 of r²SCAN+rVV10's barriers to 0.008 eV on average (1% of their mean size), and 159 reaction energies to 0.012 eV (1%). A finer k-mesh moved such values by under 0.01 eV on average (under 1%), and by 0.17 eV at most.", "Energies are electronic ones, extrapolated to no smearing, with no zero-point, thermal or entropy terms and no spin–orbit coupling. They hold for this slab and coverage, and the slab's size wasn't varied for this case."], "doubts": ["Ozone is partly a diradical, which one determinant describes poorly, so its barriers are less sure than the others'."], "reacting_bonds": {"site_and_mechanism": "with an end oxygen going to each atom", "bonds_to_form": ["Si112–O122", "C117–O124"], "bonds_to_break": ["Si112–C117"]}, "outcome": "One saddle was found on the path.", "values": [{"quantity": "barrier", "definition": "The energy of the saddle less that of the path's start.", "eV": {"r²SCAN+rVV10": 0.79, "CCSD(T) on a cluster": null, "HSE06-D3(BJ)": 1.18, "rev-vdW-DF2": 0.89, "RPBE": 1.36, "ωB97M-V": 1.27}, "agreement": "The slab's 4 methods with dispersion span 0.48 eV, or 61% of r²SCAN+rVV10's value.", "zero_point_term_to_add_eV": {"r²SCAN+rVV10": 0.0}}, {"quantity": "saddle's energy from the gas", "definition": "The energy of the saddle less that of the reactants apart. It's negative where the saddle lies below the gas's level.", "eV": {"r²SCAN+rVV10": 0.69, "CCSD(T) on a cluster": null, "HSE06-D3(BJ)": 1.12, "rev-vdW-DF2": 0.82, "RPBE": 1.44, "ωB97M-V": 1.19}, "agreement": "The slab's 4 methods with dispersion agree on the sign, and span 0.50 eV, or 72% of r²SCAN+rVV10's value. RPBE, without dispersion, has the same sign as r²SCAN+rVV10.", "zero_point_term_to_add_eV": {"r²SCAN+rVV10": 0.01}}, {"quantity": "reverse barrier", "definition": "The energy of the saddle less that of the path's end.", "eV": {"r²SCAN+rVV10": 3.55, "CCSD(T) on a cluster": null, "HSE06-D3(BJ)": 3.86, "rev-vdW-DF2": 3.37, "RPBE": 3.33, "ωB97M-V": 4.22}, "agreement": "The slab's 4 methods with dispersion span 0.85 eV, or 24% of r²SCAN+rVV10's value.", "zero_point_term_to_add_eV": {"r²SCAN+rVV10": -0.14}}, {"quantity": "largest rise", "definition": "Each method's own largest rise from one state to a later one, between the reactants and the products, among the states that it calculated. In r²SCAN+rVV10 it's from the path's start to the saddle.", "eV": {"r²SCAN+rVV10": 0.79, "CCSD(T) on a cluster": null, "HSE06-D3(BJ)": 1.18, "rev-vdW-DF2": 0.89, "RPBE": 1.44, "ωB97M-V": 1.27}, "agreement": "The slab's 4 methods with dispersion span 0.48 eV, or 61% of r²SCAN+rVV10's value.", "zero_point_term_to_add_eV": {"r²SCAN+rVV10": 0.0}}, {"quantity": "adsorption energy", "definition": "The energy of the path's start less that of the reactants apart. It's negative where the gas binds, before it reacts. Only places near the reacting sites were searched.", "eV": {"r²SCAN+rVV10": -0.1, "CCSD(T) on a cluster": null, "HSE06-D3(BJ)": -0.06, "rev-vdW-DF2": -0.07, "RPBE": 0.08, "ωB97M-V": -0.08}, "agreement": "The slab's 4 methods with dispersion agree on the sign, and span 0.04 eV. RPBE, without dispersion, has the opposite sign to r²SCAN+rVV10.", "zero_point_term_to_add_eV": {"r²SCAN+rVV10": 0.01}}, {"quantity": "reaction energy", "definition": "The energy of the path's end less that of the reactants apart. It's negative where the step releases energy. The product is the minimum in which this path ends, and may not be the lowest.", "eV": {"r²SCAN+rVV10": -2.86, "CCSD(T) on a cluster": null, "HSE06-D3(BJ)": -2.74, "rev-vdW-DF2": -2.55, "RPBE": -1.89, "ωB97M-V": -3.03}, "agreement": "The slab's 4 methods with dispersion agree on the sign, and span 0.48 eV, or 17% of r²SCAN+rVV10's value. RPBE, without dispersion, has the same sign as r²SCAN+rVV10.", "zero_point_term_to_add_eV": {"r²SCAN+rVV10": 0.16}}, {"quantity": "reaction energy to the lowest product found", "definition": "The same equation's energy, to the lowest product of a separate search over sites and conformers, which a learned potential proposed and DFT relaxed. No path to that product was calculated. This case's series take this value. Its route or site, before it relaxed: with an end oxygen going to each atom. In it Si112 is bonded to O98, O122, C117 and Cl121; C113 is bonded to H116, H115, H114 and O124; O122 is bonded to O123 and Si112; O124 is bonded to O123 and C113.", "eV": {"r²SCAN+rVV10": -2.92, "HSE06-D3(BJ)": -2.82, "rev-vdW-DF2": -2.62, "RPBE": -1.96, "ωB97M-V": -3.13}, "agreement": "The slab's 4 methods with dispersion agree on the sign, and span 0.51 eV, or 17% of r²SCAN+rVV10's value. RPBE, without dispersion, has the same sign as r²SCAN+rVV10."}], "rate_constants": {"about": "log₁₀ of rates in s⁻¹ over one saddle at one site, by harmonic transition-state theory. Each takes its method's energies, and r²SCAN+rVV10's quantum vibrations of the atoms that the zero-point terms cover, with those under 50 cm⁻¹ raised to that. The spread is that of the methods with dispersion. It isn't the whole error, since tunnelling, other paths, anharmonic motion and the other atoms' entropy are left out. None is given where a barrier is too low for the theory, or from a molecule that the method binds by under 3kT. They haven't been checked against measurements, and aren't rates of growth or etching.", "tables": [{"of": "From the gas over the saddle. It's for a free site and an ideal gas at 1 Torr, and holds while adsorbed molecules mostly desorb again. None is given where they would mostly fill the site.", "rates": [{"celsius": 100, "log10_per_second": {"r²SCAN+rVV10": -8.7, "HSE06-D3(BJ)": -14.5, "rev-vdW-DF2": -10.5, "RPBE": -18.8, "ωB97M-V": -15.4}, "spread_in_decades": 6.7}, {"celsius": 200, "log10_per_second": {"r²SCAN+rVV10": -6.6, "HSE06-D3(BJ)": -11.2, "rev-vdW-DF2": -8.0, "RPBE": -14.6, "ωB97M-V": -11.9}, "spread_in_decades": 5.3}, {"celsius": 300, "log10_per_second": {"r²SCAN+rVV10": -5.2, "HSE06-D3(BJ)": -9.0, "rev-vdW-DF2": -6.3, "RPBE": -11.8, "ωB97M-V": -9.5}, "spread_in_decades": 4.3}, {"celsius": 400, "log10_per_second": {"r²SCAN+rVV10": -4.1, "HSE06-D3(BJ)": -7.4, "rev-vdW-DF2": -5.1, "RPBE": -9.8, "ωB97M-V": -7.9}, "spread_in_decades": 3.8}]}, {"of": "Backwards from the path's end over the saddle.", "rates": [{"celsius": 100, "log10_per_second": {"r²SCAN+rVV10": -33.3, "HSE06-D3(BJ)": -37.6, "rev-vdW-DF2": -30.9, "RPBE": -30.4, "ωB97M-V": -42.4}, "spread_in_decades": 11.5}, {"celsius": 200, "log10_per_second": {"r²SCAN+rVV10": -23.5, "HSE06-D3(BJ)": -26.8, "rev-vdW-DF2": -21.6, "RPBE": -21.1, "ωB97M-V": -30.6}, "spread_in_decades": 9.0}, {"celsius": 300, "log10_per_second": {"r²SCAN+rVV10": -17.0, "HSE06-D3(BJ)": -19.8, "rev-vdW-DF2": -15.5, "RPBE": -15.1, "ωB97M-V": -22.9}, "spread_in_decades": 7.4}, {"celsius": 400, "log10_per_second": {"r²SCAN+rVV10": -12.5, "HSE06-D3(BJ)": -14.8, "rev-vdW-DF2": -11.2, "RPBE": -10.8, "ωB97M-V": -17.5}, "spread_in_decades": 6.3}]}]}, "notes": ["CCSD(T) on a cluster gave no energy for the arriving gas, the path's start and the saddle. A closed shell or a doublet on the cluster can't stand for the slab's spin."], "states": {"about": "All of these are r²SCAN+rVV10's, unless a key names another method. An atom's number is its place in the cell, and a bonded neighbour is any atom within about 1.3 times the sum of the covalent radii, which at a saddle can be a mere contact. Energies count from the surface before the step, with any arriving gas far away. An imaginary wavenumber is from DFT's curvature along a direction that the optimiser's model gave, so its size is a lower limit. Atoms' moments are Hirshfeld's. A slab's gap and edges are those of the whole thin slab at its k-points, surface states and underside included, so they aren't the material's own. Where a molecule has no bound empty level, its LUMO is a state of its box. The dipole is the whole cell's, and is positive where its positive end is on top.", "in_order": [{"state": "the surface before the step", "is": "a minimum", "lengths_Å": {"Si112–C117": 1.84}, "bonded_neighbours_Å": {"Si112": "O98 1.63, C117 1.84, C113 1.84, Cl121 2.11", "C117": "H118 1.09, H119 1.09, H120 1.09, Si112 1.84"}, "bader_charges_e": {"Si112": 3.06, "C117": -0.81}, "gap_eV": {"r²SCAN+rVV10": 6.53, "HSE06-D3(BJ)": 7.35}, "band_edges_from_the_vacuum_eV": {"r²SCAN+rVV10": {"highest_filled": -7.79, "lowest_empty": -1.26}, "HSE06-D3(BJ)": {"highest_filled": -8.46, "lowest_empty": -1.1}}, "dipole_e_Å": 0.2}, {"state": "the arriving gas", "is": "a molecule of O₃", "bonded_neighbours_Å": {"O122": "O123 1.27", "O124": "O123 1.27"}, "bader_charges_e": {"O122": -0.1, "O124": -0.1}, "moments_muB": {"molecule": 0.0, "O122": 0.34, "O124": -0.34}, "homo_lumo_gap_eV": {"r²SCAN+rVV10": 2.37, "HSE06-D3(BJ)": 4.42}}, {"state": "the path's start", "is": "a minimum", "energy_eV": -0.1, "lengths_Å": {"Si112–O122": 3.74, "C117–O124": 3.42, "Si112–C117": 1.84}, "bonded_neighbours_Å": {"Si112": "O98 1.63, C117 1.84, C113 1.84, Cl121 2.11", "C117": "H118 1.09, H119 1.09, H120 1.09, Si112 1.84", "O122": "O123 1.27", "O124": "O123 1.27"}, "bader_charges_e": {"Si112": 3.06, "C117": -0.81, "O122": -0.12, "O124": -0.1, "sum over the atoms from the gas": -0.01}, "moments_muB": {"cell": 0.0, "O122": 0.32, "O124": -0.32}, "gap_eV": {"r²SCAN+rVV10": 1.6, "HSE06-D3(BJ)": 3.23}, "dipole_e_Å": 0.32}, {"state": "the saddle", "is": "a saddle", "energy_eV": 0.69, "lengths_Å": {"Si112–O122": 1.86, "C117–O124": 2.99, "Si112–C117": 2.08}, "angles_deg": {"C117–Si112–O122": 77, "Si112–C117–O124": 69}, "imaginary_wavenumber_per_cm": 219, "bonded_neighbours_Å": {"Si112": "O98 1.67, O122 1.86, C113 1.86, C117 2.08, Cl121 2.13", "C117": "H118 1.08, H119 1.09, H120 1.09, Si112 2.08", "O122": "O123 1.47, Si112 1.86", "O124": "O123 1.24"}, "bader_charges_e": {"Si112": 3.03, "C117": -0.44, "O122": -0.58, "O124": -0.1, "sum over the atoms from the gas": -0.56}, "moments_muB": {"cell": 0.0, "O124": -0.51, "C117": 0.32, "O123": -0.31, "O122": 0.29}, "gap_eV": {"r²SCAN+rVV10": 1.61, "HSE06-D3(BJ)": 2.71}, "dipole_e_Å": 0.07}, {"state": "the path's end", "is": "a minimum", "energy_eV": -2.86, "lengths_Å": {"Si112–O122": 1.66, "C117–O124": 1.43, "Si112–C117": 4.23}, "bonded_neighbours_Å": {"Si112": "O98 1.60, O122 1.66, C113 1.83, Cl121 2.09", "C117": "H120 1.09, H118 1.09, H119 1.09, O124 1.43", "O122": "O123 1.50, Si112 1.66", "O124": "O123 1.39, C117 1.43"}, "bader_charges_e": {"Si112": 3.16, "C117": 0.49, "O122": -0.88, "O124": -0.51, "sum over the atoms from the gas": -1.46}, "gap_eV": {"r²SCAN+rVV10": 4.87, "HSE06-D3(BJ)": 6.61}, "dipole_e_Å": 0.11}]}, "structures": {"about": "Positions in Å of the reacting groups and the atoms that hold them, with the vacuum along +z. The slab is periodic in its plane, so two bonded atoms may be printed a cell apart. The minima and saddles are r²SCAN+rVV10's.", "the path's start": "O98 1.27 11.25 13.79; Si112 1.30 10.98 15.39; C113 -0.41 11.18 16.06; C117 2.19 9.41 15.77; H118 2.41 9.33 16.83; H119 3.13 9.36 15.21; H120 1.58 8.55 15.48; Cl121 2.45 12.57 16.16; O122 1.32 10.19 19.05; O123 0.76 9.07 19.26; O124 0.08 8.57 18.33", "the saddle": "O98 1.38 11.16 13.87; Si112 1.18 10.97 15.51; C113 -0.65 11.26 15.63; C117 2.25 9.19 15.39; H118 2.53 8.67 16.30; H119 3.11 9.57 14.84; H120 1.54 8.62 14.78; Cl121 2.37 12.65 16.05; O122 1.48 10.52 17.29; O123 0.74 9.40 17.89; O124 -0.14 8.89 17.17", "the path's end": "O98 1.34 11.13 13.89; Si112 1.21 11.34 15.48; C113 -0.47 11.86 15.96; C117 2.08 7.22 15.79; H118 1.59 6.70 16.61; H119 2.99 7.72 16.12; H120 2.30 6.53 14.98; Cl121 2.61 12.81 16.01; O122 1.85 10.09 16.36; O123 0.77 9.06 16.20; O124 1.18 8.17 15.20"}, "run_times": ["search for the lowest product with the learned potential PET-MAD and D3(BJ), 2 runs (123 to 124 atoms): 634 to 840 s each on 16 vCPUs (AMD EPYC).", "first guesses at the step's saddles with the learned potential PET-MAD and D3(BJ), 2 runs (123 to 124 atoms): 451 to 558 s each on 16 vCPUs (AMD EPYC).", "relaxations with a learned potential, and not DFT, 3 runs (121 to 124 atoms): 10 to 42 s each on one shared H100.", "checks of the proposed structures with the learned potential PET-MAD and D3(BJ), 3 runs (123 to 124 atoms): 20 to 185 s each on 8 vCPUs (AMD EPYC).", "r²SCAN+rVV10 relaxation in our DFT code, with the learned potential PET-MAD choosing the steps, 15 runs (112 to 124 atoms): 32 to 533 s each on 16 vCPUs (AMD EPYC, Intel Xeon).", "r²SCAN+rVV10 single point in our DFT code, with a search for lower electronic states, 18 runs (112 to 124 atoms): 43 to 261 s each on 16 vCPUs (AMD EPYC, AMD EPYC 9755, Intel Xeon, Intel Xeon 6975P-C).", "r²SCAN+rVV10 relaxation of a molecule in our DFT code, with the learned potential PET-MAD choosing the steps, 3 runs (3 to 11 atoms): 18 to 55 s each on 8 vCPUs (AMD EPYC, Intel Xeon).", "r²SCAN+rVV10 single point of a molecule in our DFT code, with a search for lower electronic states, 3 runs (3 to 11 atoms): 31 to 55 s each on 8 vCPUs (AMD EPYC, Intel Xeon).", "search for the step's paths with the learned potential PET-MAD and D3(BJ) (124 atoms): 13,836 s on 16 vCPUs (AMD EPYC).", "searches for saddles and their ends with a learned potential, and not DFT, 3 runs (124 atoms): 12 to 344 s each on one shared H100.", "turning groups about their bonds, with no energies: 3 s on 4 vCPUs (AMD EPYC).", "r²SCAN+rVV10 search for saddles and their ends in our DFT code, with the learned potential PET-MAD choosing the steps (124 atoms): 6,479 s on 16 vCPUs (Intel Xeon).", "rev-vdW-DF2 single point in our DFT code, with a search for lower electronic states, 2 runs (121 to 124 atoms): 105 to 111 s each on 16 vCPUs (Intel Xeon).", "RPBE single point in our DFT code, with a search for lower electronic states, 2 runs (121 to 124 atoms): 32 to 67 s each on 16 vCPUs (Intel Xeon).", "HSE06-D3(BJ) single point in our DFT code, with a search for lower electronic states, 2 runs (121 to 124 atoms): 304 to 453 s each on 16 vCPUs (Intel Xeon).", "ωB97M-V single point in our DFT code, with a search for lower electronic states, 2 runs (121 to 124 atoms): 1,057 to 1,519 s each on 16 vCPUs (Intel Xeon).", "rev-vdW-DF2 single point of a molecule in our DFT code, with a search for lower electronic states (3 atoms): 19 s on 8 vCPUs (AMD EPYC).", "RPBE single point of a molecule in our DFT code, with a search for lower electronic states (3 atoms): 10 s on 8 vCPUs (AMD EPYC).", "HSE06-D3(BJ) single point of a molecule in our DFT code, with a search for lower electronic states (3 atoms): 12 s on 8 vCPUs (AMD EPYC).", "ωB97M-V single point of a molecule in our DFT code, with a search for lower electronic states (3 atoms): 31 s on 8 vCPUs (AMD EPYC).", "rev-vdW-DF2 single points on 3 structures in our DFT code, with a search for lower electronic states (124 atoms): 369 s on 16 vCPUs (Intel Xeon).", "RPBE single points on 3 structures in our DFT code, with a search for lower electronic states (124 atoms): 306 s on 16 vCPUs (Intel Xeon 6975P-C).", "HSE06-D3(BJ) single points on 3 structures in our DFT code, with a search for lower electronic states (124 atoms): 1,711 s on 16 vCPUs (Intel Xeon).", "ωB97M-V single points on 3 structures in our DFT code, with a search for lower electronic states (124 atoms): 2,779 s on 16 vCPUs (Intel Xeon).", "r²SCAN+rVV10 force constants by finite differences in our DFT code, 4 runs (121 to 124 atoms): 1,596 to 3,133 s each on 16 vCPUs (Intel Xeon).", "r²SCAN+rVV10 force constants by finite differences in our DFT code (3 atoms): 103 s on 8 vCPUs (AMD EPYC).", "single points of a molecule or a capped cluster in HSE06-D3(BJ), ωB97M-V, r²SCAN+rVV10, in a triple-zeta basis, in our DFT code, 2 runs (12 to 15 atoms): 15 to 21 s each on 8 vCPUs (Intel Xeon).", "CCSD(T) of a molecule or a capped cluster in a triple-zeta basis, with MP2 in a quadruple-zeta one, in our DFT code (12 atoms): 87 s on 8 vCPUs (Intel Xeon).", "CCSD(T) of a molecule or a capped cluster in a triple-zeta basis, with MP2 in a quadruple-zeta one, in our DFT code (15 atoms): 125 s on 16 vCPUs (Intel Xeon)."]}